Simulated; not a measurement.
{"formula": "Na2Cr2O7·2H2O", "space_group": "P2_1", "property": "effective masses", "method": {"name": "r²SCAN without spin–orbit coupling or phonons, as the bare bands' conductivity masses, averaged over each edge's carriers at 300 K", "program": "The DFT code and BoltzTraP2 26.3.1"}, "notes": ["A carrier's mass is the harmonic mean over directions.", "The distance to the next band is the least at one k-point, among the states within 0.1 eV of the edge.", "A density-of-states mass gives the effective density of states at 300 K, and can lie under the conductivity mass where a band isn't parabolic.", "Values are capped at 50 mₑ. A heavier mass is only rough, and the interpolation's noise can make it far too light.", "Coordinates of k are in the reciprocal axes of the conventional cell.", "The remaining notes are on the crystal's structure and ground state.", "In a chromate or an alkali metal's vanadate, the gap in r²SCAN can be too wide, as four were by 15 to 23% in our tests."], "caution": "Some of these results are doubtful; see the notes after them.", "structure": {"cell": {"a": 6.055, "b": 10.669, "c": 12.656, "beta": 95.05}, "sites": [["Na", "2a", 0.0365, 0, 0.2442], ["Na", "2a", 0.1076, 0.4734, 0.4694], ["Na", "2a", 0.3234, -0.0004, 0.7722], ["Na", "2a", 0.3465, 0.5121, 0.9835], ["Cr", "2a", 0.1489, 0.3192, 0.1972], ["Cr", "2a", 0.1618, 0.8178, 0.0119], ["Cr", "2a", 0.3552, 0.7621, 0.5489], ["Cr", "2a", 0.4416, 0.31, 0.6648], ["O", "2a", -0.0013, 0.9055, 0.0732], ["O", "2a", 0.0087, 0.5985, 0.3106], ["O", "2a", 0.1065, 0.6727, 0.0319], ["O", "2a", 0.1148, 0.8479, 0.8742], ["O", "2a", 0.1194, 0.7997, 0.4905], ["O", "2a", 0.1172, 0.3352, 0.3209], ["O", "2a", 0.1349, 0.0819, 0.4201], ["O", "2a", 0.1938, 0.3368, 0.6956], ["O", "2a", 0.2184, 0.1784, 0.1725], ["O", "2a", 0.3157, 0.5894, 0.8056], ["O", "2a", 0.3226, 0.4191, 0.1563], ["O", "2a", 0.3427, 0.1197, 0.9288], ["O", "2a", 0.3818, 0.82, 0.6665], ["O", "2a", 0.3808, 0.6115, 0.5531], ["O", "2a", 0.3904, 0.913, 0.2813], ["O", "2a", 0.4187, 0.8455, 0.0478], ["O", "2a", 0.4331, 0.3243, 0.5248], ["O", "2a", 0.4808, 0.6705, 0.3012], ["H", "2a", 0.0349, 0.1856, 0.6811], ["H", "2a", 0.1137, 0.172, 0.4167], ["H", "2a", 0.151, 0.6042, 0.2814], ["H", "2a", 0.197, 0.1311, 0.9542], ["H", "2a", 0.295, 0.0717, 0.4271], ["H", "2a", 0.3464, 0.6755, 0.7878], ["H", "2a", 0.4049, 0.2039, 0.9281], ["H", "2a", 0.4297, 0.5421, 0.7731]], "relaxed_in": "r²SCAN", "starting_structure": "a calculated one from the Materials Project"}, "values": {"electron_mass_mₑ": 43, "electron_masses_by_direction_mₑ": {"along b": 33, "along a": 33, "normal to the ab plane": "over 50"}, "electron_density_of_states_mass_mₑ": 16, "effective_density_of_conduction_states_at_300_K_per_cm3": 1.5e+21, "conduction_bottom_at": "Γ", "distance_to_the_next_conduction_band_eV": 0.0, "hole_mass_mₑ": "over 50", "hole_masses_by_direction_mₑ": {"along b": "over 50", "at 3° from a": "over 50", "at 3° from the normal to the ab plane": "over 50"}, "hole_density_of_states_mass_mₑ": 27, "effective_density_of_valence_states_at_300_K_per_cm3": 3.6e+21, "valence_top_at": "zone-boundary point k = (0, 0, 0.5)", "distance_to_the_next_valence_band_eV": 0.0}, "ground_state": {"method": "r²SCAN", "program": "dft", "energy_above_hull_meV_per_atom": 1, "magnetic_order": "none"}, "notes_on_the_results": {"notes": ["Electrons, whose edge lies at Γ: 33.0 mₑ along b, 33.4 along a and 100 normal to the ab plane, with a harmonic mean of 42.8. Their density-of-states mass, with all bands and valleys, is 15.6 mₑ. At the edge's own wavevector, the next band lies 0.03 eV higher. Among the states within 0.1 eV of the edge, that vertical distance falls to zero.", "The valence band comes within 0.02 eV of its top at Γ too.", "Holes, whose edge lies at the zone-boundary point k = (0, 0, 0.5): 150 mₑ along b, 160 at 3° from a and 830 at 3° from the normal to the ab plane, with a harmonic mean of 210. Their band comes within 0.02 eV of that edge at Γ, where the gap counts as direct. Their density-of-states mass, with all bands and valleys, is 27.2 mₑ. At the edge's own wavevector, the next band lies 0.01 eV lower. Among the states within 0.1 eV of the edge, that vertical distance falls to zero."], "on_the_method": {"known_error": "We have no test on bands as narrow as its electrons' and holes', whose masses depend strongly on the functional, and whose real carriers often hop as small polarons."}}, "run_times": {"this_property": ["r²SCAN single point with band energies, 5 runs (68 atoms, 16 k-points): from 17 s (bands at 1 k-point) to 5.5 min (bands at 320 k-points) on 16 vCPUs (AMD EPYC), summing to 10 min.", "BoltzTraP2, band interpolation and Boltzmann transport (68 atoms, 27 bands, 42 irreducible k-points): 5 s on 4 vCPUs (AMD EPYC).", "Together these used 2.7 vCPU-hours."]}}